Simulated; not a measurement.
{"film": "amorphous In–Ga–Sn–Zn oxide (In:Ga:Sn:Zn = 2:1:1:2)", "defect": "one H in an oxygen vacancy", "series": "Single H atoms in oxygen vacancies in amorphous In–Ga–Sn–Zn oxide (In:Ga:Sn:Zn = 2:1:1:2), from site to site", "method": "Plane-wave PAW DFT in our DFT code, at the one k-point (¼, ¼, ¼) and at the film's own fixed lattice. r²SCAN found the structures, with the middle of a smooth cutoff at 330 eV in the searches and then at 540 eV. HSE06, DD-PBE0 and HISS are single points at those structures, at 510 eV. DD-PBE0 has 1/ε∞ = 0.259 of exact exchange, by the film's calculated ε∞, and HISS is a double range-separated hybrid. An even number of electrons was relaxed without spin, and then tested for a lower magnetic state in r²SCAN, but in the hybrids only at saddles with a narrow gap. \"HSE06, relaxed\" is no single point, but has each structure converged again in HSE06. At each charge DFT relaxed starting structures about the site, and for a full shell that stayed there a learned potential proposed more. The lowest form at the site was taken, which needn't be the lowest in the cell. Where hops were searched, it then settled, step by step, into any lower minimum that it reaches with its electrons kept, either over less than 0.2 eV or, if that minimum is no hop away, by a way no higher than its lowest hop. Values are for the settled form unless they say otherwise. Only forms with the H on metal were searched, and a hydroxyl beside trapped electrons may lie lower, as one did by 1.1 eV in r²SCAN in a cell of amorphous SnO₂. Further electrons count as the defect's if a metal within 4.2 Å of the H has a good share of them, so their trap may be a new bond beside it. Some starts at −1 moved metals, an O or the H by 1 to 3 Å to make room for one, and how fast such a form arises is unknown. The learned potential followed up only the first round of those starts, and only where that gave a new or lower form. A formation energy has the Fermi level at the conduction edge, counts O from ½O₂ and H from ½H₂ at rest, and has Kumagai and Oba's correction for a charge's images. A level (q/q′) is the Fermi level at which those charges tie. Levels are counted from the same method's conduction edge in the perfect cell, with its atoms at rest, so a negative one is in the gap and a positive one in the band. That edge is at Γ, from a 2×2×2 mesh. Electrons that spread over more than a quarter of the atoms are the band's, and give no value. Atoms' shares and charges, lengths and harmonic wavenumbers are r²SCAN's. A free energy adds the ideal gas and three modes for each atom that comes or goes, and no other change in the film's vibrations or edges. To see whether the glass itself had relaxed, each full shell's form was undone, with any missing O put back in the best of up to 25 holes. A form one hop away wasn't, and may include such a gain. It's the end of one of the lowest few hops, and others may end lower. A metal counts as bonded to O and to H within 2.65 and 2.45 Å for In, 2.35 and 2.2 Å for Ga, 2.6 and 2.35 Å for Sn and 2.5 and 2.25 Å for Zn. A bond to O is broken or made if it passes that by 0.15 Å on both sides. Coordinates are in Å from the O, the vacant site, the H or the middle of two H.", "film's_making": "The film is modelled by 6 cubic and periodic cells of 145 atoms, with no surface and no hydrogen of their own. They're fully oxidised (In at +3, Ga at +3, Sn at +4, Zn at +2), so no cation dopes them, and they have no carriers. A learned potential cooled each from a melt, at 30 K/ps from 1,900 to 700 K, at no pressure. Its cations began mixed at random, and cells so small can't show whether they would separate. 1 more of this film's cells was dropped for beginning to crystallise. r²SCAN relaxed the cells to zero pressure, though a cube keeps a shear stress, mostly of 1 to 2 GPa, and aged them: it put a vacancy (neutral, and +2) or a proton at each O, or a hydride beside each metal atom, relaxed, undid that and relaxed again, and kept forms that were over 0.04 eV lower with no O–O or metal–metal bond. A wider search can still find lower ones. A sputtered or ALD film isn't made so, and its structure may differ.", "known_errors": "A random sample of defects was repeated, across some tens of amorphous oxides of In or Sn with various other cations. At the same structures, 34 r²SCAN levels differed in VASP by 0.03 eV, and 70 formation energies by 0.05 (root mean squares; 2 and 4% of the gap). From each method's conduction edge, 136 levels lay on average 0.53 eV higher in r²SCAN than in the RPA with G₀W₀'s edge, and 0.38 higher in HSE06 (20 and 14% of G₀W₀'s gap). DD-PBE0's and HISS's differed from the RPA's by 2 and 4% of it (root mean squares), though their gaps are 19 and 23% wider. None of those was a one-electron level, or that of a hydroxyl's own search. The following tests are of the same methods in amorphous In–Ga–Zn oxides, and not in this film. At 34 sites r²SCAN's search was repeated with twice the effort and another seed. Of their 60 forms, 49 kept their energy within 0.05 eV. Seven came out lower, by up to 0.4 eV (about 30% of r²SCAN's gap), and four higher, by up to 0.75. Forms in five compositions were relaxed again in cells eight times as large, in r²SCAN at the lower cutoff and with no new search. Some bare vacancies then gave their electrons to the band, and fell by 0.4 to 1.5 eV (30% of r²SCAN's gap or more), so the small cell can hold forms that a film wouldn't. They were all three neutral ones whose filled level lay within 0.3 eV of the conduction edge, three of 13 from there to 0.7, and seven of nine at +1 within 0.6, but none of 13 deeper forms. With electrons kept at the defect, 39 levels moved by 0.05 eV (root mean square; 4% of that gap), and 81 formation energies by 0.06, but 20 others, in which more than five atoms move over 0.5 Å, by 0.18 (15%). Those tests were made before starts that rearrange the film were added at −1. With about twice the starts, that form's energy then stayed within 0.05 eV at 11 of 16 sites, fell at two, by up to 0.7 eV (about half of r²SCAN's gap), and rose at three, by up to 0.5. In cells eight times as large, 20 forms with two electrons trapped beside one H were relaxed again too. Five of the nine whose filled level lay over r²SCAN's conduction edge or within 0.3 eV of it gave them to the band, but none of 11 deeper ones. With their electrons kept, their levels moved by 0.05 eV (root mean square; 3% of r²SCAN's gap).", "lab_check": "Nothing that this method gives for defects in this film has been checked against measurements. Against six measured amorphous oxides with Sn or Mg, HSE06's gaps were on average 31% too narrow, and HISS's and DD-PBE0's 12 and 15% off (root mean squares). What follows is of the same method in oxides of In, Ga and Zn alone. We found no measured thermodynamic level or formation energy of this defect in an amorphous film, so those and their trends with composition are unchecked. In crystalline ZnO, r²SCAN makes H on an O site a shallow donor, as is observed. Five of hydrogen's harmonic wavenumbers in crystalline ZnO and In₂O₃ were 5.3% from measured ones in r²SCAN (root mean square, with the stretches' anharmonicity taken out), which just misses our bar of 5%. This defect's two were 8% low and 5% high. HSE06's gap of amorphous InGaZnO₄ is 21% under measured ones, and DD-PBE0's and HISS's are 8 to 9% over.", "cell": {"atoms": "In20 Ga10 Sn10 Zn20 O85", "side_Å": 12.07, "film's_density_g/cm³": 6.36}, "site": "cell 1, site 73 (In2GaZn), an O that was chosen at random, apart from its cell's others", "that_O_in_the_perfect_film": {"its_metals_(and_how_many_O_each_has)": "Ga at 1.88 Å (5 O), Zn at 1.92 Å (4 O), In at 2.12 Å (6 O), In at 2.33 Å (5 O)", "Bader_charge_e": -1.31, "electron's_potential_energy_over_the_mean_at_O_eV": -0.49, "atoms_within_3.5_Å_xyz": "O 0.00 0.00 0.00; Ga 0.58 1.26 1.28; Zn -1.30 0.73 -1.20; In -0.65 -1.95 0.51; In 2.17 -0.33 -0.79; O 1.78 -1.96 0.49; O 2.26 1.56 0.08; O 1.81 0.26 2.34; O -0.36 2.04 -2.20; O -0.02 -2.55 -1.67; O -1.03 1.49 2.48; O -0.31 -1.75 2.58; O -2.29 2.15 -0.18; O 0.36 3.03 0.78; O -2.55 -2.07 -0.35; O -2.69 -0.35 1.92; O 1.76 -0.40 -2.80; O -2.54 -0.29 -2.29"}, "cell's_gap_eV": {"r²SCAN": 1.35, "HSE06": 2.42, "DD-PBE0": 3.2, "HISS": 3.37, "HSE06, relaxed": 2.49}, "calculated_static_permittivity_in_the_correction": 14.9, "charges": [{"charge": "+1", "starting_structures": "28", "hydrogen_is": "H on metal", "hydrogen": [{"nearest_O_Å": 2.727, "its_metals": "Zn at 1.74 Å (3 O), Ga at 1.80 Å (4 O), In at 2.11 Å (5 O)", "Bader_charge_e": -0.49}], "from_the_chosen_site_Å": 0.35, "film's_change": {"furthest_move": "In by 0.51 Å", "move_over_0.5_Å": "1 In", "bonds_made": "1 Zn–O"}, "atoms_within_3.5_Å_xyz": "H 0.00 0.00 0.00; Zn -0.95 0.63 -1.32; Ga 0.92 1.14 1.04; In -0.34 -2.06 0.34; O 1.97 -1.86 0.31; O -0.67 1.40 2.25; O 2.47 1.21 -0.22; O -1.94 2.07 -0.36; O 0.12 1.89 -2.21; O -2.35 -0.41 1.75; O 0.03 -1.81 2.40; O 2.10 0.21 2.19; O 0.78 2.93 0.57; O -2.23 -2.14 -0.49; In 2.87 -0.65 -1.19; Ga -2.65 1.31 1.21; O 0.25 -2.61 -1.83; O -2.18 -0.36 -2.42", "H's_wavenumbers_cm⁻¹": [1253, 1122, 729], "formation_energy_eV": {"r²SCAN": 3.55, "HSE06": 3.64, "DD-PBE0": 4.01, "HISS": 4.47, "HSE06, relaxed": 3.67}, "of_which_the_images'_correction_in_r²SCAN_eV": 0.1, "a_lower_form_one_hop_away": {"hop": "from H on metal to a hydroxyl", "barrier_in_r²SCAN_eV": 1.47, "formation_energy_eV": {"r²SCAN": 2.92, "HSE06": 2.97, "DD-PBE0": 3.34, "HISS": 3.89, "HSE06, relaxed": 2.97}}, "to_add_for_a_free_energy_eV": {"for its O, against 0.2 bar of O₂": {"100 °C": -0.4}, "for its H, against 0.05 bar of H₂": {"100 °C": 0.31, "250 °C": 0.43}, "note": "Those two gases can't be in equilibrium together. In H₂, water sets a far lower potential for O, which wasn't calculated."}}, {"charge": "0", "starting_structures": "5, of which 5 gave electrons to the conduction band", "no_form": "r²SCAN found none here, and the hybrids weren't tried."}, {"charge": "−1", "starting_structures": "77, of which 53 gave electrons to the conduction band, 1 trapped their charge elsewhere in the film and 5 went to another place or bonding", "hydrogen_is": "H on metal", "hydrogen": [{"nearest_O_Å": 2.655, "its_metals": "Zn at 1.67 Å (3 O), Ga at 1.74 Å (4 O), In at 2.18 Å (5 O)", "Bader_charge_e": -0.48}], "trapped_electrons": {"of_the_highest_filled_level": "In with 4 O has 23% (and gains 0.68 e), In with 5 O has 12% (and gains 0.36 e)", "closest_of_those_metals": "In–In at 2.84 Å, against 3.98 in the perfect film"}, "from_the_chosen_site_Å": 0.37, "film's_change": {"furthest_move": "In by 1.29 Å", "move_over_0.5_Å": "1 In, 1 O and 1 Zn", "bonds_broken": "2 In–O", "bonds_made": "1 In–O, 1 Ga–O and 1 Zn–O"}, "atoms_within_3.5_Å_xyz": "H 0.00 0.00 0.00; Zn -0.46 0.30 -1.58; Ga 1.00 1.07 0.95; In -0.25 -2.14 0.33; O -0.64 1.41 2.16; O 1.92 -1.95 0.37; O 2.56 1.22 -0.26; O -2.00 2.08 -0.39; O 1.23 -0.37 -2.63; O -2.38 -0.38 1.76; O 0.81 2.88 0.40; O -0.03 -1.84 2.40; O 2.12 0.20 2.17; O -2.19 -2.16 -0.44; Ga -2.57 1.34 1.19; O -2.08 -0.42 -2.42; O -0.33 1.94 -2.56; O 0.25 -2.76 -1.80", "H's_wavenumbers_cm⁻¹": [1488, 1094, 710], "trapped_electrons'_Kohn–Sham_level_eV": {"r²SCAN": 0.14, "HSE06": -0.34, "DD-PBE0": -1.04, "HISS": -0.8, "HSE06, relaxed": -0.52}, "formation_energy_eV": {"r²SCAN": 5.17, "HSE06": 4.87, "DD-PBE0": 4.57, "HISS": 5.01, "HSE06, relaxed": 4.8}, "of_which_the_images'_correction_in_r²SCAN_eV": 0.08, "to_add_for_a_free_energy_eV": {"for its O, against 0.2 bar of O₂": {"100 °C": -0.4}, "for its H, against 0.05 bar of H₂": {"100 °C": 0.32}, "note": "Those two gases can't be in equilibrium together. In H₂, water sets a far lower potential for O, which wasn't calculated."}}], "level_(+1/−1)_from_the_conduction_edge_eV": {"r²SCAN": 0.81, "HSE06": 0.61, "DD-PBE0": 0.28, "HISS": 0.27, "HSE06, relaxed": 0.57}, "that_level_with_the_lower_forms_one_hop_away_eV": {"r²SCAN": 1.13, "HSE06": 0.95, "DD-PBE0": 0.62, "HISS": 0.56, "HSE06, relaxed": 0.92}, "stable_charge_at_the_conduction_edge,_before_any_hop": {"r²SCAN": "+1", "HSE06": "+1", "DD-PBE0": "+1", "HISS": "+1", "HSE06, relaxed": "+1"}, "those_methods_agree_on_it": true, "formation_energy_of_this_site's_vacancy_with_no_H,_before_any_settling_elsewhere,_by_charge_eV": {"+2": {"r²SCAN": 3.98, "HSE06": 4.14, "DD-PBE0": 4.85, "HISS": 5.3, "HSE06, relaxed": 4.21}, "0": {"r²SCAN": 3.96, "HSE06": 3.88, "DD-PBE0": 3.92, "HISS": 4.5, "HSE06, relaxed": 3.86}}, "energy_of_filling_it_from_H₂,_for_each_H,_with_electrons_at_the_conduction_edge_eV": {"from charge 0 to +1": {"r²SCAN": -0.41, "HSE06": -0.24, "DD-PBE0": 0.09, "HISS": -0.04, "HSE06, relaxed": -0.19}, "from charge +2 to +1": {"r²SCAN": -0.42, "HSE06": -0.5, "DD-PBE0": -0.85, "HISS": -0.83, "HSE06, relaxed": -0.54}}, "notes": ["At charge −1, in r²SCAN, the highest filled level lies over the conduction edge or within 0.3 eV of it, so in a larger cell the band may take its electrons."], "note_on_the_runs": "A run of rough relaxations has up to four, with the time of all and the steps of the longest.", "run_times": ["rough r²SCAN relaxations of a search, in our DFT code, 37 runs (145 atoms): 44 to 1,084 s each on 4 vCPUs (AMD EPYC, Intel Xeon).", "relaxations with a learned potential, and not DFT, 2 runs (145 atoms): 4 to 6 s each on one shared H100.", "r²SCAN relaxation and single point, in our DFT code, 4 runs (145 atoms): 128 to 447 s each on 8 vCPUs (AMD EPYC, Intel Xeon).", "single points in HSE06, DD-PBE0, HISS, with the search for lower states, in our DFT code, 3 runs (145 atoms): 38 to 50 s each on one H100.", "HSE06 relaxation and single point, in our DFT code, 3 runs (145 atoms): 22 to 34 s each on one H100.", "r²SCAN force constants by finite differences, in our DFT code, 3 runs (145 atoms): 147 to 277 s each on 8 vCPUs (AMD EPYC, Intel Xeon).", "the molecule O₂ in each method, in our DFT code (2 atoms): 82 s on one H200.", "the molecule H₂ in each method, in our DFT code (2 atoms): 61 s on one H200.", "single points in r²SCAN, HSE06, DD-PBE0, HISS, with the search for lower states, in our DFT code (145 atoms): 96 s on one H100.", "single points in HSE06, with the search for lower states, in our DFT code (145 atoms): 31 s on one H100."]}